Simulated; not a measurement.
{"formula": "LiAg2SbCl6", "space_group": "R3", "property": "effective masses", "method": {"name": "r²SCAN without spin–orbit coupling or phonons, as the bare bands' conductivity masses, averaged over each edge's carriers at 300 K", "program": "The DFT code and BoltzTraP2 26.3.1", "known_error": "We have no test on bands as narrow as its holes', whose masses depend strongly on the functional, and whose real carriers often hop as small polarons, while in our tests the electrons' masses of 12 semiconductors were 8% off HSE06's."}, "notes": ["A carrier's mass is the harmonic mean over directions.", "The distance to the next band is the least at one k-point, among the states within 0.1 eV of the edge.", "Spin–orbit coupling on its heavy atoms can change the masses markedly.", "Coordinates of k are in the reciprocal axes of the conventional cell.", "The remaining notes are on the crystal's structure and ground state.", "r²SCAN puts Cu's and Ag's filled d levels too high, so such a compound's gap is typically 1 to 2 eV too narrow, and can close.", "With spin–orbit coupling a gap in r²SCAN is usually too narrow, so it needn't be nearer the real one than the gap without."], "caution": "The crystal's structure or ground state is in some doubt; see the notes after the results.", "structure": {"cell": {"a": 6.811, "c": 17.917}, "sites": [["Li", "3a", 0, 0, 0], ["Ag", "3a", 0, 0, 0.2053], ["Ag", "3a", 0, 0, 0.7143], ["Sb", "3a", 0, 0, 0.5034], ["Cl", "9b", 0.0119, 0.6425, 0.2589], ["Cl", "9b", 0.0202, 0.3753, 0.7561]], "relaxed_in": "r²SCAN", "starting_structure": "a calculated one from the Alexandria database"}, "values": {"electron_mass_mₑ": 1.4, "electron_masses_by_direction_mₑ": {"in the ab plane": 1.1, "along c": 4.0}, "electron_density_of_states_mass_mₑ": 2.4, "effective_density_of_conduction_states_at_300_K_per_cm3": 9.3e+19, "conduction_bottom_at": "near k = (0, 0, 0.67)", "distance_to_the_next_conduction_band_eV": 0.13, "hole_mass_mₑ": 5.1, "hole_masses_by_direction_mₑ": {"in the ab plane": 4.9, "along c": 5.6}, "hole_density_of_states_mass_mₑ": 13, "effective_density_of_valence_states_at_300_K_per_cm3": 1.2e+21, "valence_top_at": "zone-boundary point k = (0, 0.5, 1)", "distance_to_the_next_valence_band_eV": 0.0}, "ground_state": {"method": "r²SCAN", "program": "dft", "energy_above_hull_meV_per_atom": 42, "magnetic_order": "none"}, "notes_on_the_results": {"notes": ["The remaining notes are on the crystal's structure and ground state.", "The crystal's relaxation moved far from the starting structure."]}, "run_times": {"this_property": ["r²SCAN single point with band energies, 2 runs (10 atoms, 50 k-points): 7 s (bands at 1 k-point) and 16 s (bands at 40 k-points) on 4 vCPUs (Intel Xeon).", "r²SCAN single point with band energies, 4 runs (10 atoms, 50 k-points): from 20 s (bands at 291 k-points) to 49 s (bands at 320 k-points) on 16 vCPUs (Intel Xeon), summing to 2.1 min.", "BoltzTraP2, band interpolation and Boltzmann transport (10 atoms, 8 bands, 549 irreducible k-points): 7 s on 4 vCPUs (Intel Xeon).", "Together these used 36 vCPU-minutes."]}}